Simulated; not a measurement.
{"formula": "NaMgF3", "space_group": "Pnma", "property": "lattice thermal conductivity", "of": {"temperature_K": 300}, "method": {"name": "the phonons' Boltzmann equation with three-phonon, four-phonon and isotope scattering, and wave-like tunnelling between branches, on forces from r²SCAN", "program": "The DFT code, phono3py 4.13 and FourPhonon 1.3, with our own scripts for the force constants", "known_error": "In our test of r²SCAN near 300 K on 44 crystals that are bonded in three dimensions, it lay typically 13% above single crystals' measured values and 50% above polycrystals', and one in ten was off by a factor of 2."}, "notes": ["The conductivity is a mean over directions, for the perfect lattice as it is at 0 K, whether or not that survives to this temperature.", "The force constants were fitted to the forces in 70 randomly displaced supercells, with Born charges found by perturbation theory with r²SCAN.", "The strongest bonds set the cubic forces' share, which says little of a loosely held atom.", "The carriers' medians are weighted by the heat that each mode carries, and that of the free path needn't be the product of the other two. These medians follow whichever modes still carry the heat, so more scattering can raise them.", "Branches are counted from the lowest at each wavevector.", "The phonons' mesh has 315 wavevectors, and a listed mode's share of the heat is that of all its equivalent wavevectors together. The modes nearest Γ also stand for the longer waves that the mesh misses, so their shares, and those of the lowest frequencies, depend on the mesh. The four-phonon rates are sampled at random, so the lifetime and share of a mode that is scattered mostly that way can be far off.", "Tunnelling between branches is in the conductivity, and is left out of the shares of the heat and of the medians.", "An element's sites are numbered in the order in which the structure lists them.", "Wavevectors q are in the reciprocal axes of the conventional cell.", "The remaining notes are on the crystal's structure and ground state.", "The gap of a halide in r²SCAN is typically 25 to 35% too narrow, by our tests."], "caution": "The crystal's structure or ground state is in some doubt; see the notes after the results.", "values": {"conductivity_W_per_m_K": 3.8, "conductivity_by_axis_W_per_m_K": {"a": 3.6, "b": 3.9, "c": 3.9}, "isotopically_pure_conductivity_W_per_m_K": 3.8, "conductivity_in_100_nm_grains_W_per_m_K": 3.3, "conductivity_by_axis_within_one_100_nm_grain_W_per_m_K": {"a": 3.1, "b": 3.4, "c": 3.3}, "frequency_below_which_heat_is_carried_in_100_nm_grains_cm-1": {"50%": 103, "90%": 411}, "percent_of_heat_by_the_lowest_three_branches_in_100_nm_grains": 50, "lattice_thermal_diffusivity_mm2_per_s": 1.2, "isochoric_heat_capacity_MJ_per_m3_K": 3.15, "heat_carriers": {"median_free_path_nm": 8.4, "median_speed_km_per_s": 3.2, "median_lifetime_ps": 2.6, "percent_of_heat_capacity_that_carries_half_the_heat": 1.3}, "frequency_below_which_heat_is_carried_cm-1": {"50%": 84, "90%": 392}, "percent_of_heat_by_frequency_cm-1": {"0 to 50": 23, "50 to 100": 33, "100 to 150": 7, "150 to 200": 6, "200 to 250": 6, "250 to 300": 4, "300 to 350": 8, "350 to 400": 3, "400 to 450": 4, "450 to 500": 3, "over 500": 2}, "percent_of_heat_by_branch": {"1": 23, "2": 19, "3": 16, "4": 1, "5": 0, "6": 1, "7 to 60": 40}, "modes_that_carry_the_most_heat": [{"branch": 1, "at": "q = (0, 0, 1/9)", "equivalent_wavevectors": 2, "frequency_cm-1": 25, "speed_km_per_s": 3.6, "lifetime_ps": 42, "percent_of_heat": 3.1}, {"branch": 1, "at": "q = (0, 1/5, 0)", "equivalent_wavevectors": 2, "frequency_cm-1": 32, "speed_km_per_s": 3.5, "lifetime_ps": 26, "percent_of_heat": 2.6}, {"branch": 3, "at": "q = (0, 1/5, 0)", "equivalent_wavevectors": 2, "frequency_cm-1": 59, "speed_km_per_s": 6.5, "lifetime_ps": 7.0, "percent_of_heat": 2.4}, {"branch": 3, "at": "q = (0, 0, 1/9)", "equivalent_wavevectors": 2, "frequency_cm-1": 44, "speed_km_per_s": 6.2, "lifetime_ps": 10, "percent_of_heat": 2.3}, {"branch": 1, "at": "q = (0, 1/5, 1/9)", "equivalent_wavevectors": 4, "frequency_cm-1": 43, "speed_km_per_s": 3.7, "lifetime_ps": 12, "percent_of_heat": 2.1}, {"branch": 3, "at": "q = (1/7, 1/5, 0)", "equivalent_wavevectors": 4, "frequency_cm-1": 82, "speed_km_per_s": 6.4, "lifetime_ps": 3.8, "percent_of_heat": 2.0}, {"branch": 2, "at": "q = (0, 0, 1/9)", "equivalent_wavevectors": 2, "frequency_cm-1": 28, "speed_km_per_s": 3.9, "lifetime_ps": 22, "percent_of_heat": 1.9}, {"branch": 2, "at": "q = (1/7, 0, 0)", "equivalent_wavevectors": 2, "frequency_cm-1": 34, "speed_km_per_s": 3.9, "lifetime_ps": 16, "percent_of_heat": 1.9}], "heat_capacity_weighted_anharmonic_linewidth_percent_of_frequency": 3.6, "that_linewidth_without_four_phonon_scattering_percent": 2.1, "cubic_forces_at_classical_thermal_displacements_percent_of_harmonic": 19, "four_phonon_percent_of_heat_carrying_phonons_scattering": 21, "tunnelling_percent_of_conductivity": 21}, "structure": {"cell": {"a": 5.483, "b": 7.622, "c": 5.318}, "sites": [["Na", "4c", 0.0523, 0.25, 0.486], ["Mg", "4a", 0, 0, 0], ["F", "4c", 0.469, 0.25, 0.595], ["F", "8d", 0.2039, 0.5498, 0.7009]], "relaxed_in": "r²SCAN", "starting_structure": "a measured one from the Crystallography Open Database"}, "ground_state": {"method": "r²SCAN", "program": "dft", "energy_above_hull_meV_per_atom": 0, "magnetic_order": "none"}, "notes_on_the_results": {"notes": ["The conductivity would be 28% higher without four-phonon scattering, and 1% lower in the relaxation-time approximation.", "Our own correction for the longest sound waves, which phono3py's mesh samples poorly, gives 11% of the conductivity.", "The grains' walls are taken to scatter every phonon. The conductivity in grains includes 0.81 W/(m K) of tunnelling, which was calculated again with the walls' scattering added to the modes' widths. The values by axis within one grain include tunnelling.", "Tunnelling isn't calculated again for the mean values without four-phonon scattering and with one isotope of each element, but is held at 0.80 W/(m K).", "By the fitted force constants, the lowest optical mode at Γ is 100 cm⁻¹, with 90% of its kinetic energy on F (77% on F2 and 13% on F1) and 10% on Na; and the lowest mode of the waves that double the cell, at q = (0, 1/2, 0), is 73 cm⁻¹, moving the atoms mostly along c, with 57% of its kinetic energy on F (44% on F2 and 13% on F1), 23% on Na and 21% on Mg. A mode can be low because its atoms are heavy, so these shares needn't show which atom is held most loosely.", "A separate calculation of its harmonic spectrum, by frozen waves, found no imaginary mode at its own wavevectors.", "The remaining notes are on the crystal's structure and ground state.", "Only estimates put some other structures of this formula higher, so one may still be lower. They rest partly on a stored DFT result in the DFT code's r²SCAN, and partly on a structure that a learned potential relaxed, and DFT didn't."]}, "run_times": {"this_property": ["Drawing of randomly displaced supercells: 2 s on 4 vCPUs (AMD EPYC).", "r²SCAN single point, 70 runs: from 7 s (80 atoms, 4 k-points) to 46 s (100 atoms, 2×2×2 k-mesh) on 16 vCPUs, summing to 14 min.", "r²SCAN single point, 4 runs (60 atoms, 6 k-points): 12 to 17 s each on 4 vCPUs (AMD EPYC), summing to 60 s.", "r²SCAN DFPT permittivity and Born charges with their ground state (20 atoms, 36 k-points, further k-points of its own for the field's response): 8 s on 16 vCPUs (AMD EPYC).", "phono3py and FourPhonon, phonon Boltzmann transport with three-phonon scattering and randomly sampled four-phonon processes, after a fit of force constants to given forces (20 atoms, 315 three-phonon q-points): 4.9 min on 16 vCPUs (Intel Xeon).", "Together these used 5.2 vCPU-hours."]}}